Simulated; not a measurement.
{"formula": "Cs4RbK3Cl8", "space_group": "R-3m", "property": "band gap", "method": {"name": "HSE06, without phonons or spin–orbit coupling, but for the values that name the coupling", "program": "dft"}, "notes": ["Whether the gap is direct is left open, since the calculated cell is nearly 4 copies of a smaller one, whose bands it folds together."], "structure": {"cell": {"a": 9.284, "c": 23.255}, "sites": [["Cs", "3a", 0, 0, 0], ["Cs", "9e", 0.5, 0, 0], ["Rb", "3b", 0, 0, 0.5], ["K", "9d", 0.5, 0, 0.5], ["Cl", "6c", 0, 0, 0.2405], ["Cl", "18h", 0.1636, 0.8364, 0.0918]], "relaxed_in": "r²SCAN+rVV10", "starting_structure": "a calculated one from the Alexandria database"}, "values": {"band_gap_eV": 6.31, "gap_type": null, "least_direct_gap_eV": null, "band_gap_with_spin_orbit_eV": 6.26}, "ground_state": {"method": "r²SCAN+rVV10", "program": "dft", "energy_above_hull_meV_per_atom": 31, "band_gap_eV": 5.49, "magnetic_order": "none"}, "notes_on_the_results": {"notes": ["The gap with spin–orbit coupling is HSE06's, less the 0.05 eV that the coupling takes from the gap in r²SCAN on this structure."], "on_the_method": {"known_error": "In our tests on 19 halides to which it gave over 6 eV, HSE06 was 2 eV narrower than the measured gap on average."}}, "run_times": {"this_property": ["HSE06 single point (16 atoms, 2×2×2 k-mesh): 6 s on 16 vCPUs (Intel Xeon).", "r²SCAN single point, 2 runs (16 atoms): 22 s (4×4×4 k-mesh) and 24 s (16 k-points) on 4 vCPUs (Intel Xeon).", "r²SCAN single point with band energies (16 atoms, 16 k-points, bands at 30 k-points): 30 s on 16 vCPUs (Intel Xeon).", "r²SCAN single point with band energies (16 atoms, 16 k-points, bands at 3 k-points): 24 s on 4 vCPUs (Intel Xeon).", "r²SCAN+SOC single point with band energies (16 atoms, 16 k-points, with a search for the band edges over many further k-points): 15 s on 16 vCPUs (Intel Xeon).", "Together these used 18 vCPU-minutes.", "Of these, the runs added for a study of the band edges with spin–orbit coupling (methods run: r²SCAN, r²SCAN+SOC) used 17 vCPU-minutes.", "A calculation may also rest on runs that weren't added for it."]}}